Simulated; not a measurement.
{"formula": "Ni2ScSnO6", "space_group": "R3", "property": "orbital make-up of the electronic states", "method": {"name": "r²SCAN+U (U = 2.4 eV on Ni), with Löwdin's projections of the states", "program": "our DFT code", "known_error": "In our tests on eleven compounds of Cr to Ni, VASP's U, which acts on other orbitals than our DFT code's, gave the d states 1 to 9 points more of the valence edge, in one made the lowest empty state another band's, and moved the d states' centre up by up to 0.4 eV and the anion's p down by up to 0.6 in the five where those were compared, while another choice of orbitals often changes a share by 10 to 60% of itself."}, "notes": ["Our DFT code projects the states on free atoms' orbitals, made orthogonal by Löwdin's method, and our own script averages over energy, so counts and shares are approximate.", "A shell's centre is the mean energy of the middle 80% of its filled states, over all its element's atoms, and its marks are the means around their 10% and 90% points. Its count includes its share of the bonds, so a formally empty shell has one too.", "What a shell has below the lowest energy that is counted, as in the 2s bands of N, O and F, is left out, so its count can be short.", "Energies are from the Fermi level, and states are counted down to −12 eV, or −17 for Sn 5s. A shell may have gaps between its marks, so its centre is a mean and needn't be a level. Weight in a distant band can pull a mark far out, and the centre too.", "The U lowers the filled states of the shell that it acts on and raises the empty ones, so these figures depend on its size.", "Densities of states are of both spins, and are converged to about 5%, except beside narrow peaks and in dips. Those at the Fermi level are averaged over about 0.1 eV, so beside a steep edge they take in its tail.", "The rest of the states lies in shells that aren't named, such as most elements' outer s, or in no orbital, as between the atoms. Most metals' empty p shells aren't projected on, so their neighbours' counts and shares take in part of that weight.", "The d shell of Sc is wide enough to take in part of the neighbours' states, so its weight in the filled states and at the Fermi level can be too high.", "These states are calculated without spin–orbit coupling, which would split Sn 5p.", "The remaining notes are on the crystal's structure and ground state.", "r²SCAN+U can choose the wrong magnetic order, or give one to a crystal that really has none."], "caution": "The crystal's structure or ground state is in some doubt; see the notes after the results.", "structure": {"cell": {"a": 5.157, "c": 13.945}, "sites": [["Ni", "3a", 0, 0, 0], ["Ni", "3a", 0, 0, 0.4976], ["Sc", "3a", 0, 0, 0.2041], ["Sn", "3a", 0, 0, 0.7002], ["O", "9b", 0.0111, 0.3079, 0.0947], ["O", "9b", 0.0201, 0.7104, 0.5967]], "relaxed_in": "r²SCAN+U (U = 2.4 eV on Ni)", "starting_structure": "a calculated one from the Alexandria database"}, "values": {"filled_shells": {"Ni 3d": {"electrons_per_atom": 8.1, "centre_eV": -3.3, "lower_mark_eV": -5.7, "upper_mark_eV": -1.4}, "Sc 3d": {"electrons_per_atom": 1.1, "centre_eV": -3.57, "lower_mark_eV": -5.9, "upper_mark_eV": -1.6}, "Sn 5s": {"electrons_per_atom": 0.6, "centre_eV": -6.96, "lower_mark_eV": -7.5, "upper_mark_eV": -3.5}, "Sn 5p": {"electrons_per_atom": 0.9, "centre_eV": -4.7, "lower_mark_eV": -6.0, "upper_mark_eV": -2.3}, "O 2p": {"electrons_per_atom": 5.0, "centre_eV": -3.2, "lower_mark_eV": -5.9, "upper_mark_eV": -1.2}}, "states_at_the_fermi_level_per_eV_per_atom": 0.19, "mean_states_per_eV_per_atom_in_ranges_from_the_fermi_level": {"−1.5 to 0 eV": 0.48, "−0.3 to 0 eV": 0.23, "0 to 0.3 eV": 0.2, "0 to 1.5 eV": 0.067}, "shares_at_the_fermi_level_percent": {"O 2p": 67, "Ni 3d": 28, "Sc 3d": 2, "the rest": 3}, "states_at_the_fermi_level_per_eV_per_atom_of_its_element": {"Ni 3d": 0.27, "Sc 3d": 0.034, "Sn 5s": 0.001, "Sn 5p": 0.008, "O 2p": 0.21}}, "ground_state": {"method": "r²SCAN+U", "program": "our DFT code", "energy_above_hull_meV_per_atom": 59, "magnetic_order": "ferromagnetic", "kind_of_order_is_decided_in_this_method": false}, "notes_on_the_results": {"notes": ["Within 1.5 eV of the Fermi level the density of states, per eV and atom and averaged over about 0.1 eV, is highest (1.10) at the lower end of that range. Within 1.5 eV of the Fermi level it is lowest (0.000) at the upper end of that range.", "The remaining notes are on the crystal's structure and ground state.", "The magnetic order is undecided, since the lowest states are too close to rank with confidence.", "The gap depends on the order: in r²SCAN+U and on the same k-points, another state, with opposed spins and no net moment, has a gap of 0.53 eV.", "The Ni ions lie on a symmetry axis and, by a rough count from the net moment, may have their d level partly filled, and no run started from a Jahn–Teller distortion that alternates from ion to ion. So r²SCAN+U could have missed a gap that needs such a distortion, or an order of the orbitals or charges.", "The electrons with a U may settle in several states, and this is the lowest that a search found in this cell.", "The crystal comes out as a metal with its U, which suits insulators: a U favours moments, and an order of charges or orbitals that would open a gap can be missed."]}, "run_times": {"this_property": ["Our DFT code, r²SCAN+U single point with density of states (10 atoms, 8×8×8 k-mesh, 16×16×16 k-mesh for the density of states, spin-polarised): 93 s on 16 vCPUs (AMD EPYC)."]}}